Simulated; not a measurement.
{"formula": "AlNb4Te8", "space_group": "R3m", "property": "band gap and magnetic moments under pressure", "method": {"name": "r²SCAN+rVV10, from cells of slightly less and more volume with the shape and atoms relaxed, at 0 K", "program": "dft", "known_error": "In our tests of r²SCAN on nine mostly stiff crystals without moments, the gap's dE/d ln V was on average 1.0 eV from the measured one and its dE/dP 7 meV per GPa, though a soft crystal's error per GPa can be many times that, and those tests say nothing of a magnet's slopes."}, "notes": ["The slopes leave out spin–orbit coupling, which can change them.", "The remaining notes are on the crystal's structure and ground state.", "r²SCAN+rVV10 can choose the wrong magnetic order, or give one to a crystal that really has none."], "caution": "The crystal's structure or ground state is in some doubt; see the notes after the results.", "structure": {"cell": {"a": 7.867, "c": 19.716}, "sites": [["Al", "3a", 0, 0, 0], ["Nb", "3a", 0, 0, 0.3898], ["Nb", "9b", 0.2045, 0.7955, 0.1976], ["Te", "3a", 0, 0, 0.1333], ["Te", "3a", 0, 0, 0.6357], ["Te", "9b", 0.179, 0.821, 0.9494], ["Te", "9b", 0.1801, 0.8199, 0.4485]], "relaxed_in": "r²SCAN+rVV10", "starting_structure": "a calculated one, made by putting other elements into a structure from the Materials Project or the Crystallography Open Database and relaxing it with the learned potential PET-OMat"}, "values": {"gap_slope_with_pressure_meV_per_GPa": -33.4, "gap_slope_with_log_volume_eV": 2.05, "least_direct_gap_slope_with_log_volume_eV": 2.2, "log_moment_slope_with_log_volume": 4.98, "hydrostatic_bulk_modulus_GPa": 61.6}, "ground_state": {"method": "r²SCAN+rVV10", "program": "dft", "energy_above_hull_meV_per_atom": 8, "band_gap_eV": 0.28, "band_gap_with_spin_orbit_eV": 0.25, "magnetic_order": "ferromagnetic"}, "notes_on_the_results": {"notes": ["With 1% less and more volume (steps of 0.01 in ln V), and the shape and atoms relaxed, in the same magnetic order, the pressure changes by +0.63 and −0.60 GPa, which is a bulk modulus of 61.6 GPa. Each 1% of volume changes a by 0.34% and c by 0.32%.", "The r²SCAN+rVV10 gap changes by −20 meV when squeezed and by +21 meV when stretched, so dE/d ln V is 2.05 eV and dE/dP is −33.4 meV per GPa.", "The least direct gap changes by −21 meV when squeezed and by +23 meV when stretched, so its dE/d ln V is 2.20 eV and its dE/dP is −35.7 meV per GPa.", "The integral of the spin density's size, which is 0.12 μB per atom, changes by −4.30% when squeezed and by +5.66% when stretched, so d ln m/d ln V is 4.98. The net moment doesn't change.", "The remaining notes are on the crystal's structure and ground state.", "The crystal's relaxation began in space group F-43m with 13 atoms in the primitive cell, and didn't keep that symmetry.", "Calculated moments can open a gap as narrow as this crystal's in one that is really a metal, as r²SCAN's do in TaSe₂, though a real gap may also be wider."]}, "run_times": {"this_property": ["r²SCAN+rVV10 relaxation in a fixed cell, 5 runs (13 atoms, 5×5×5 k-mesh, spin-polarised): from 17 s (1 step) to 70 s (6 steps) on 16 vCPUs (AMD EPYC), summing to 3.4 min.", "r²SCAN+rVV10 single point with band energies, 3 runs (13 atoms, 5×5×5 k-mesh, bands at 64 k-points, spin-polarised): 18 to 35 s each on 16 vCPUs, summing to 78 s.", "Together these used 74 vCPU-minutes."]}}